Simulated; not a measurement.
{"formula": "MgNiAl", "space_group": "Pnma", "property": "electric field gradients and quadrupole couplings", "method": {"name": "r²SCAN", "program": "our DFT code", "known_error": "In our tests on 74 crystals, 83 quadrupole couplings of various elements lay typically 10% from the measured ones, and within 25% four times in five, though small ones can be far off."}, "notes": ["The gradients are for atoms at rest. Vzz is the tensor's principal value of largest size. A coupling is the size of eQVzz/h, for the isotope's tabulated quadrupole moment Q (Stone, IAEA, INDC(NDS)-0833, 2021).", "The gradient at Ni is less sure than the known error says. In our repeats of gradients over 0.3 × 10²¹ V/m² that passed our other checks, our DFT code's and VASP's sizes differed by over a quarter at 17 of 48 sites of Ni and 12 of 44 of Ir, against 4% of all others."], "caution": "Some of these results are doubtful; see the notes after them.", "values": {"sites": {"Mg": {"Vzz_1e21_V_per_m2": 0.83, "asymmetry": 0.03, "isotope": "25Mg", "quadrupole_coupling_size_MHz": 3.99, "highest_NQR_line_MHz": 1.2}, "Ni": {"Vzz_1e21_V_per_m2": 1.48, "asymmetry": 0.97, "isotope": "61Ni", "quadrupole_coupling_size_MHz": 5.79, "highest_NQR_line_MHz": 3.32}, "Al": {"Vzz_1e21_V_per_m2": -1.23, "asymmetry": 0.57, "Vzz_axis": "at 51° to its shortest bond (to Ni)", "isotope": "27Al", "quadrupole_coupling_size_MHz": 4.36, "highest_NQR_line_MHz": 1.24}}}, "structure": {"cell": {"a": 6.136, "b": 3.887, "c": 7.558}, "sites": [["Mg", "4c", 0.0304, 0.25, 0.1729], ["Ni", "4c", 0.2709, 0.25, 0.8623], ["Al", "4c", 0.1473, 0.25, 0.5519]], "relaxed_in": "r²SCAN", "starting_structure": "a guess, made by putting other elements into a known structure and scaling its cell"}, "ground_state": {"method": "r²SCAN", "program": "our DFT code", "energy_above_hull_meV_per_atom": 135, "magnetic_order": "none"}, "notes_on_the_results": {"notes": ["By Löwdin's projections, Al's p orbital along the axis of Vzz holds 1.06 electrons, and the two across it 0.90 each on average. These counts move charge from anions to cations, so they compare only between sites with like neighbours, and to about 0.03 electron. In our tests an imbalance of under 0.2 electron followed the gradient poorly.", "At Mg and Ni, a coarser mesh of k-points may change the gradient by up to a quarter, or by 0.04 × 10²¹ V/m² where it is small.", "Where the asymmetry is near 1, Vzz's sign and axis say little."]}, "run_times": {"this_property": ["Our DFT code, r²SCAN single point with electric field gradients (12 atoms, 1,008 k-points): 12 s on 16 vCPUs (AMD EPYC).", "Our DFT code, r²SCAN single point with electric field gradients (12 atoms, 480 k-points): 21 s on 4 vCPUs (AMD EPYC).", "Our DFT code, r²SCAN single point (12 atoms, 480 k-points): 32 s on 4 vCPUs (AMD EPYC).", "Together these used 6.7 vCPU-minutes."]}}